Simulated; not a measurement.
{"formula": "NaCa3IrO6", "space_group": "R-3c", "property": "electric field gradients and quadrupole couplings", "method": {"name": "r²SCAN", "program": "dft", "known_error": "These runs use the DFT code's usual PAW data, as the ground state did."}, "notes": ["The gradients are for atoms at rest. Vzz is the tensor's principal value of largest size. A coupling is the size of eQVzz/h, for the isotope's tabulated quadrupole moment Q (Stone, IAEA, INDC(NDS)-0833, 2021).", "Spin–orbit coupling is left out, which can move the gradients at and beside Ir. In our tests it moved some heavy elements' by next to nothing, and Bi's in Bi₂Se₃ by over half.", "The gradient at Ir depends on how its open d shell is filled, which spin–orbit coupling, left out here, can change. In our tests on four salts of Fe with nearly degenerate d orbitals, the splittings were mostly 1.6 to 3 times too large.", "The remaining notes are on the crystal's structure and ground state.", "The magnetic orders were compared without spin–orbit coupling, which is strong on Ir, and can change which is lowest.", "r²SCAN can choose the wrong magnetic order, or give one to a crystal that really has none."], "caution": "The crystal's structure or ground state is in some doubt; see the notes after the results.", "values": {"sites": {"Na": {"Vzz_1e21_V_per_m2": -1.44, "asymmetry": 0.23, "isotope": "23Na", "quadrupole_coupling_size_MHz": 3.62, "highest_NQR_line_MHz": 1.82}, "Ca": {"Vzz_1e21_V_per_m2": -2.64, "asymmetry": 0.46, "isotope": "43Ca", "quadrupole_coupling_size_MHz": 2.61, "highest_NQR_line_MHz": 0.547}, "Ir": {"Vzz_1e21_V_per_m2": 24.6, "asymmetry": 0.24, "Vzz_axis": "at 21° to its shortest bond (to O)", "isotope": "191Ir", "quadrupole_coupling_size_MHz": 486, "highest_NQR_line_MHz": 246}, "O": {"Vzz_1e21_V_per_m2": 8.67, "asymmetry": 0.43, "isotope": "17O", "quadrupole_coupling_size_MHz": 5.37, "highest_NQR_line_MHz": 1.56}}}, "structure": {"cell": {"a": 9.233, "c": 11.125}, "sites": [["Na", "6a", 0, 0, 0.25], ["Ca", "18e", 0.3552, 0, 0.25], ["Ir", "6b", 0, 0, 0], ["O", "36f", 0.0316, 0.1903, 0.3996]], "relaxed_in": "r²SCAN", "starting_structure": "a calculated one from the Materials Project"}, "ground_state": {"method": "r²SCAN", "program": "dft", "energy_above_hull_meV_per_atom": 0, "magnetic_order": "antiferromagnetic"}, "notes_on_the_results": {"notes": ["By Löwdin's projections in the DFT code, Ir's d orbitals hold 6.82 electrons, and dxy + dx²−y² − (dxz + dyz)/2 − dz² is +0.45, with z along the axis of Vzz. These counts move charge from anions to cations, so they compare only between sites with like neighbours, and to about 0.03 electron. A positive imbalance makes Vzz more positive, but uneven p orbitals, which aren't counted, often outweigh it.", "The gradient at Ir is less sure than the known error says.", "The gradients are those of the magnetic state, whose order, uneven filling of the orbitals or slight distortion can give a site a gradient or an asymmetry that the structure's symmetry forbids. Where it makes a site's atoms differ, the largest is given. Vzz runs from −2.64 to −1.92 at Ca and from +6.37 to +8.67 at O. An NQR line leaves out the hyperfine field of that order, which would split it.", "The remaining notes are on the crystal's structure and ground state.", "In its magnetic order, a distortion strains the crystal by up to 1.1% and shifts atoms by up to 0.05 Å, which is averaged out in the structure that is given.", "Without a U, the gap in r²SCAN of a compound with moments on an open d shell can be several times too narrow.", "By the formula's charges, its Ir has four 5d electrons, and in an octahedron spin–orbit coupling usually leaves such an ion with no moment (J = 0). So the real crystal may well have no moments on Ir, and no order of them. In our tests K₂OsBr₆ and Ba₂YIrO₆ kept their moments even with the coupling, though both are really non-magnetic (Warzanowski et al., doi:10.1103/PhysRevB.108.125120, 2023; and Hammerath et al., arXiv:1707.06027, 2017).", "We don't give the band gap with spin–orbit coupling, which is in doubt."]}, "run_times": {"this_property": ["r²SCAN single point with electric field gradients (44 atoms, 250 k-points, spin-polarised): 2.0 min on 16 vCPUs (Intel Xeon).", "r²SCAN single point (44 atoms, 250 k-points, spin-polarised): 3.4 min on 16 vCPUs (Intel Xeon).", "Together these used 86 vCPU-minutes."]}}